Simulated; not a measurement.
{"property": "XPS core-level shifts at a defect", "host": "germanium", "formula": "Ge", "space_group": "Fd-3m", "defect": "P on a site of Ge next to S on a site of Ge", "symbol": "P_Ge–S_Ge(+1)", "charge": 1, "series": ["Core-level shifts of P in germanium", "Core-level shifts of S in germanium", "Core-level shifts of the host's atoms around a guest on a site of Ge next to S on a site of Ge in germanium"], "method": "Every value is calculated by DFT, and not measured, in the plane-wave PAW program VASP 6.6.1. The cell has 216 sites, on the measured lattice (at 298 K, doi:10.1107/S0021889875010965), with one mean-value k-point, a cutoff of 410 eV, a finer grid for the density than usual and the PAW files Ge_GW, P_GW and S_GW. The Ge that gets a hole has Ge_d_GW instead, whose d shell is in the valence, both with the hole and without, but not in the relaxation or the table of atoms. The start is the lowest state of this charge in an earlier search of many sites, shapes and spins, in r²SCAN and HSE06. Its relaxation is in the meta-GGA r²SCAN, as a closed shell. That state's bonds, charges and core levels are used to choose at most three atoms, within 5.5 Å of the defect. On that structure, r²SCAN, the screened hybrid HSE06 and the GGA PBEsol give each one's binding energy as the difference of two total energies (ΔSCF), without and with a whole core hole. Its electron leaves the cell, the valence electrons relax, and the atoms and the other core electrons are held. The hole has no spin, and there is no spin–orbit coupling. Such an energy holds a constant of the PAW file, so only its shift is given, from a reference in the same supercell. Our own code aligns each cell with the perfect one by its far atoms' core levels, and takes out the potential of a charged defect's images, as Kumagai and Oba's point charges (Phys. Rev. B 89, 195205) in the crystal's calculated static permittivity. Bader charges are from critic2, with the smooth valence density summed in the whole density's basins, so they can differ from all-electron ones. The warm-ups start from neutral atoms' density, which in a charged cell draws a harmless warning from VASP's mixer (BRMIX).", "definitions": "A positive shift is to a higher binding energy. It's that between two peaks of one sample, with one Fermi level, in the limit of few defects. A defect that moves the Fermi level also moves all the peaks together, which isn't counted. A charged defect's own potential is counted, with no screening by free carriers or by a nearby defect of the other sign. The initial-state part is from the Kohn–Sham core level in the ground state, and the screening part is the rest, which is negative where the electrons screen the hole better than at the reference. The final state is the one that an SCF with a closed shell reached, and there are no satellites, widths or intensities. Few atoms lie beside a dilute defect, so a shift doesn't show that its peak could be seen. A small v is a vacancy.", "lab_check": "This method missed its lab check, whose mark was a mean miss of 25%. On 36 shifts of a host's atom with one or two known bonds changed, r²SCAN's mean miss was 0.63 eV, or 56% of the measured shifts' mean size (59% in HSE06 and 52% in PBEsol). Of the 34 that were measured at 0.3 eV or more, it gave 33 the right sign and 1 almost no shift, but it gave the smaller shift of Si–H in silicon the wrong sign. All are lines of O, C, Si, Ge or As, so no metal's line was checked, and none was measured at a lone defect in a bulk crystal. They are of the same bond at a surface, at an interface or in a film, where its strain, screening and charge differ. Our shift was too large in 13 of the 14 where our defect was charged (mostly O–H), and too small in 15 of the 22 where it was neutral. On 6 shifts between two forms of a guest, mostly in heavily doped or implanted samples, r²SCAN's mean miss was 2.55 eV (89%), with every sign right. Most of that miss is from two shifts in SiO₂ between forms of opposite charge, which it made about 2.5 times too large.", "known_error": "In our tests in r²SCAN, a cell about twice as large moved 35 shifts at 16 charged defects by a mean 0.02 eV (1.5% of their mean size) and at most 0.08, and 12 shifts at 6 neutral ones by a mean 0.04 eV (6%) and at most 0.15, at a deep defect in silicon. A cutoff of 600 eV with harder PAW files for the light elements moved 20 shifts by a mean 0.01 eV (0.7%). Like atoms' core levels in the perfect cells differ by up to 0.04 eV, and mostly by under 0.01, so a shift of under 0.1 eV means little. Searching 61 defects again, with three times the random moves, found a lower state at 7 of their 183 stable charges (4%).", "notes": ["With one k-point, atoms that should be alike beside a deep defect in silicon can differ in their places and shifts, and the most shifted of them is the one given. This host's narrow gap probably gives it the same error.", "In our tests on a few gas molecules, the frozen core of this PAW file for P made P 2p shifts about 8% larger than all-electron ΔSCF's in PySCF.", "In our tests on a few gas molecules, the frozen core of this PAW file for S made S 2p shifts about 6% larger than all-electron ΔSCF's in PySCF."], "lines": [{"line": "P 2p", "atom": "P1", "which": "the defect's own P", "neighbours_in_r²SCAN": "3 Ge at 2.34 to 2.35 Å", "Bader_charge_in_r²SCAN_e": -0.55, "against": "the line of P_Ge(+1) in the same crystal", "note": "With the hole in the reference the lowest empty level lies only 0.19 eV in PBEsol above the highest filled one, at this k-point. So some charge may have fallen towards that hole, or another final state may lie close by, and this shift is less sure.", "shift_eV": {"r²SCAN": -1.15, "HSE06": -1.18, "PBEsol": -1.02}, "agreement_between_methods": "The three methods agree on the sign. They span 0.16 eV, or 14% of their mean size.", "parts_in_r²SCAN_eV": {"initial_state": -1.29, "screening": 0.14}, "alignment_and_images_included_in_r²SCAN_eV": 0.0, "reference_sites_in_r²SCAN": [{"neighbours": "4 Ge at 2.42 Å", "Bader_charge_e": -0.59}]}, {"line": "S 2p", "atom": "S2", "which": "the defect's own S", "neighbours_in_r²SCAN": "3 Ge at 2.37 Å", "Bader_charge_in_r²SCAN_e": -0.79, "against": "the line of S_Ge(0) in the same crystal", "note": "With the hole the lowest empty level lies only 0.18 eV in PBEsol above the highest filled one, at this k-point, and the far atoms feel only part of the charge that they do of a hole in the perfect crystal (59% in PBEsol). So some charge may have fallen towards that hole, or another final state may lie close by, and this shift is less sure. With the hole in the reference the lowest empty level lies only 0.03 eV in PBEsol above the highest filled one, at this k-point. So some charge may have fallen towards that hole, or another final state may lie close by, and this shift is less sure.", "shift_eV": {"r²SCAN": 0.25, "HSE06": 0.25, "PBEsol": 0.19}, "agreement_between_methods": "The three methods agree on the sign. They span 0.06 eV, or 26% of their mean size.", "parts_in_r²SCAN_eV": {"initial_state": 0.09, "screening": 0.16}, "alignment_and_images_included_in_r²SCAN_eV": 0.15, "reference_sites_in_r²SCAN": [{"neighbours": "3 Ge at 2.38 Å", "Bader_charge_e": -0.79}]}, {"line": "Ge 2p", "atom": "Ge7", "which": "the Ge whose bonds the defect changes most, or one of several such, which is on or near a site of its own, 2.4 Å from the nearest part of the defect", "neighbours_in_r²SCAN": "1 S at 2.37 Å and 3 Ge at 2.42 to 2.47 Å", "Bader_charge_in_r²SCAN_e": 0.27, "against": "the line of Ge in the perfect crystal", "note": "With the hole the lowest empty level lies only 0.12 eV in PBEsol above the highest filled one, at this k-point, and the far atoms feel only part of the charge that they do of a hole in the perfect crystal (64% in PBEsol). So some charge may have fallen towards that hole, or another final state may lie close by, and this shift is less sure.", "shift_eV": {"r²SCAN": 0.76, "HSE06": 0.82, "PBEsol": 0.64}, "agreement_between_methods": "The three methods agree on the sign. They span 0.18 eV, or 24% of their mean size.", "parts_in_r²SCAN_eV": {"initial_state": 0.71, "screening": 0.05}, "alignment_and_images_included_in_r²SCAN_eV": 0.15, "reference_sites_in_r²SCAN": [{"neighbours": "4 Ge at 2.45 Å", "Bader_charge_e": 0.0}]}], "structure_in_r²SCAN": {"shape": "One P lies on a 4-fold site of Ge, with 3 Ge at 2.34 to 2.35 Å. One S lies 0.58 Å from a 4-fold site of Ge, with 3 Ge at 2.37 Å. Those two atoms are 3.14 Å apart.", "largest_force_eV_per_Å": 0.02, "triplet_above_the_closed_shell_at_this_structure_and_k_point_eV": 0.66, "references": {"P_Ge(+1)": "One P lies on a 4-fold site of Ge, with 4 Ge at 2.42 Å.", "S_Ge(0)": "One S lies between the sites, with 3 Ge at 2.38 Å. A 4-fold site of Ge is empty, 1.08 Å from the S."}, "primitive_cell_Å": ["0.0000 2.8289 -2.8289", "-2.8285 -2.8288 0.0000", "0.0000 2.8289 2.8289"], "supercell_matrix": [[3, 6, 3], [3, 0, 3], [3, 0, -3]], "nearest_image_Å": 17}, "run_times": ["r²SCAN relaxation in VASP, with core levels and a triplet's single point, 3 runs (216 atoms): 969 to 1,543 s each on 16 vCPUs (AMD EPYC).", "r²SCAN relaxation of the perfect cell in VASP, with core levels (216 atoms): 403 s on 16 vCPUs (AMD EPYC).", "r²SCAN single point in VASP, and its Bader charges in critic2, 4 runs (216 atoms): 734 to 1,223 s each on 16 vCPUs (AMD EPYC, Intel Xeon).", "r²SCAN single points without a core hole and with each, in VASP, from a semilocal warm-up, 5 runs (216 atoms): 726 to 1,697 s each on 16 vCPUs (AMD EPYC, Intel Xeon).", "HSE06 single point without a core hole, in VASP, from a semilocal warm-up, 6 runs (216 atoms): 1,335 to 2,228 s each on 16 vCPUs (AMD EPYC, Intel Xeon).", "HSE06 single point with a core hole, in VASP, from a semilocal warm-up, 6 runs (216 atoms): 1,505 to 2,067 s each on 16 vCPUs (AMD EPYC, Intel Xeon).", "PBEsol single points without a core hole and with each, in VASP, from a semilocal warm-up, 5 runs (216 atoms): 379 to 636 s each on 16 vCPUs (AMD EPYC, Intel Xeon).", "PBEsol single point without a core hole, in VASP, from a semilocal warm-up (216 atoms): 180 s on 16 vCPUs (AMD EPYC)."]}